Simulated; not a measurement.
{"formula": "MgHg3Br8", "space_group": "R-3m", "property": "relaxed structure and formation energy", "method": {"name": "r²SCAN+rVV10", "program": "dft", "known_error": "On layered crystals in our tests, it missed measured formation enthalpies by 0.08 eV per atom and volumes by 1.9% on average. Its competing phases and elements may have used any of our builds. Put on one zero, their energies agreed within 0.13 meV per atom in nine of ten, but about one magnetic run in fifty ended in another state."}, "notes": ["The values with spin–orbit coupling rest on a further run, with no atom moved. All the others leave it out.", "The hull is built from a list of measured and predicted phases of these elements, in the same method. Most of those were relaxed by a learned potential and then loosely by DFT, which in a few left the potential's cell as it was.", "A label such as Br1 counts that element's sites, in the structure's order.", "The formation energy is relative to hcp Mg, solid Hg and solid Br₂.", "Our list of phases has no other structure of this formula, so none was compared.", "The gap of a halide in r²SCAN+rVV10 is typically 25 to 35% too narrow, by our tests."], "structure": {"cell": {"a": 7.981, "c": 18.837}, "sites": [["Mg", "3a", 0, 0, 0], ["Hg", "9e", 0.5, 0, 0], ["Br", "6c", 0, 0, 0.249], ["Br", "18h", 0.1594, 0.8406, 0.0829]], "relaxed_in": "r²SCAN+rVV10", "before_relaxation": {"source": "a calculated one from the Alexandria database", "space_group": "C2/m", "cell": {"a": 14.358, "b": 8.027, "c": 8.255, "beta": 123.9}, "sites": [["Mg", "2a", 0, 0, 0], ["Hg", "2b", 0, 0.5, 0], ["Hg", "4e", 0.25, 0.25, 0], ["Br", "4i", 0.2312, 0, 0.2261], ["Br", "4i", 0.2519, 0, 0.7669], ["Br", "8j", 0.0015, 0.2411, 0.7707]]}}, "values": {"formation_energy_eV_per_atom": -0.811, "energy_above_hull_meV_per_atom": 24, "cohesive_energy_eV_per_atom": 2.14, "band_gap_eV": 2.02, "gap_is_direct": true, "least_direct_gap_eV": 2.02, "density_g_per_cm3": 6.07, "volume_Å3_per_atom": 28.87, "magnetic_order": "none", "formation_energy_with_spin_orbit_eV_per_atom": -0.803, "band_gap_with_spin_orbit_eV": 1.92, "least_direct_gap_with_spin_orbit_eV": 1.92, "dimensions_of_bonding": 2, "is_polar": false, "nearest_neighbours_Å": {"Mg–Br": 2.7, "Hg–Br": 2.8}, "neighbours": {"Mg": "6 Br at 2.70 Å [MgBr₆ octahedron]", "Hg": "6 Br (2 at 2.80 and 4 at 2.83 Å) [HgBr₆ octahedron, angles 85 to 95°]", "Br1": "3 Hg at 2.80 Å", "Br2": "1 Mg at 2.70 Å and 2 Hg at 2.83 Å"}, "shortest_distances_of_other_pairs_Å": {"Mg–Hg": 3.99, "Hg–Hg": 3.99}, "lowest_mixture_of_other_formulas": [{"formula": "HgBr2", "space_group": "Cmc2_1", "share_of_atoms": 0.75, "formation_energy_eV_per_atom": -0.542, "structure_is_from": "the Materials Project"}, {"formula": "MgBr2", "space_group": "P-3m1", "share_of_atoms": 0.25, "formation_energy_eV_per_atom": -1.71, "structure_is_from": "the Materials Project"}], "energy_above_that_mixture_meV_per_atom": 24}, "notes_on_the_results": {"notes": ["DFT reaches this structure both by itself and after a learned potential has taken the relaxation's first steps. No distortion of lower symmetry was looked for, except any that an order of spins or orbitals brings, so the crystal may be unstable against one.", "The crystal's relaxation began in space group C2/m with 12 atoms in the primitive cell, and ended within 0.03 Å of the higher symmetry of space group R-3m.", "Through its 6 Br, Mg shares edges with 6 Hg. Through its 6 Br, Hg shares edges with 2 Mg and 4 Hg.", "The strongest bonds, judged by their lengths, form layers, and the shortest contact between those is Br–Br at 3.83 Å.", "No moments survive from a start with parallel spins.", "The band gap is direct, at Γ."]}, "run_times": {"relaxation_and_ground_state": ["The learned potential PET-MAD, first guess at the structure, which DFT may not use (12 atoms): 9 s on 4 vCPUs (AMD EPYC).", "r²SCAN+rVV10 single point, 3 runs (12 atoms): from 12 s (24 k-points) to 29 s (3×3×3 k-mesh, spin-polarised) on 4 vCPUs (Intel Xeon), summing to 65 s.", "r²SCAN+rVV10 relaxation, 3 runs (12 atoms): from 5 s (24 k-points, 2 steps) to 20 s (5×5×5 k-mesh, 2 steps) on 16 vCPUs (Intel Xeon), summing to 41 s.", "r²SCAN+rVV10 relaxation (12 atoms, 16 k-points, 7 steps): 25 s on 4 vCPUs (Intel Xeon).", "r²SCAN+rVV10 single point with band energies, 2 runs (12 atoms, 3×3×3 k-mesh): 10 s (bands at 32 k-points) and 17 s (bands at 80 k-points) on 16 vCPUs (Intel Xeon).", "r²SCAN+rVV10+SOC single point with band energies (12 atoms, 24 k-points, bands at 11 k-points): 15 s on 16 vCPUs (Intel Xeon).", "Together these used 29 vCPU-minutes."]}}